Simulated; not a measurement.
{"formula": "NdIr2Si2", "space_group": "I4/mmm", "property": "vacancy", "of": {"defect": "Si vacancy", "charge": 0}, "method": {"name": "r²SCAN supercell, relaxed in a fixed cell", "program": "our DFT code", "known_error": "In 25 pure metals the vacancy's energy was 0.3 eV from the measured one on average and up to 1.1 eV off; no alloy or metallic compound was checked, and of magnetic compounds only two oxides, whose O vacancies were 0.3 and 0.9 eV too high."}, "notes": ["It is in a supercell of 60 atoms that repeats every 10.2 Å.", "The 4f electrons of Nd are held in the core, so their moments are left out, and their number can't change beside a vacancy.", "In the compound the chemical potential of Si is at most its element's, and wherever it is lower, the vacancy costs less by as much.", "The values leave out spin–orbit coupling.", "The remaining notes are on the crystal's structure and ground state.", "Nd is calculated as trivalent, with its 4f electrons held in the core, so their moment and levels are left out. Its PAW file is pslibrary's, regenerated with an added f projector that was set by agreement with VASP.", "The ground state's values with spin–orbit coupling are our DFT code's without it, plus the changes that VASP finds in r²SCAN, since our DFT code can't add it with our PAW files that hold 4f electrons in the core."], "caution": "The crystal's structure or ground state is in some doubt; see the notes after the results.", "values": {"formation_energy_with_its_atom_put_in_its_element_eV": 3.35, "the_same_with_no_atom_moved_eV": 3.71, "element_as": "Si (space group Fd-3m)", "change_of_net_moment_without_4f_moments_muB": 0.0}, "structure": {"cell": {"a": 4.099, "c": 10.158}, "sites": [["Nd", "2a", 0, 0, 0], ["Ir", "4d", 0, 0.5, 0.25], ["Si", "4e", 0, 0, 0.3742]], "relaxed_in": "r²SCAN", "starting_structure": "a calculated one from the Materials Project"}, "ground_state": {"method": "r²SCAN", "program": "our DFT code", "energy_above_hull_meV_per_atom": 0, "magnetic_order_without_4f_moments": "none"}, "notes_on_the_results": {"notes": ["Relaxing moves the nearest atoms: 4 Ir by 0.03 Å outwards; 1 Si by 0.08 Å outwards.", "A learned potential (PET-OMat) gave DFT its first guess, and found no other low minimum by pushing the atoms around this vacancy.", "The remaining notes are on the crystal's structure and ground state.", "Learned potentials relaxed some other structures of this formula and put them higher, and DFT didn't calculate them, so one may still be lower."]}, "run_times": {"this_property": ["The learned potential PET-OMat, relaxations of a supercell with a vacancy (59 atoms, 1 defect position): 19 s on 16 vCPUs (Intel Xeon).", "Our DFT code, r²SCAN relaxation in a fixed cell, 2 runs (16 k-points): 22 s (59 atoms, 5 steps) and 53 s (60 atoms, 4 steps) on 16 vCPUs.", "Our DFT code, r²SCAN single point, 4 runs (59 atoms): from 34 s (16 k-points) to 2.9 min (144 k-points) on 16 vCPUs (Intel Xeon), summing to 6.3 min.", "Our DFT code, r²SCAN single point, 2 runs (5 atoms): 9 s (192 k-points) and 25 s (1,728 k-points) on 4 vCPUs (Intel Xeon).", "Together these used 2.1 vCPU-hours.", "Its runs, timed or not, include those on the perfect crystal, but not any shared ones behind its element's energy."]}}